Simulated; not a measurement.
{"formula": "CoTa2F12", "space_group": "P-1", "property": "effective masses", "method": {"name": "r²SCAN+U+rVV10 without spin–orbit coupling or phonons, as the bare bands' conductivity masses, averaged over each edge's carriers at 300 K", "program": "The DFT code and BoltzTraP2 26.3.1"}, "notes": ["A carrier's mass is the harmonic mean over directions.", "The distance to the next band is the least at one k-point, among the states within 0.1 eV of the edge.", "A density-of-states mass is that of one band with both spins which would hold as many carriers.", "The moments are held in their order, which a real crystal may have lost at 300 K. Another order, even of nearly the same energy, can halve or double a heavy mass.", "Values are capped at 50 mₑ. A heavier mass is only rough, and the interpolation's noise can make it far too light.", "These masses can depend strongly on the U, and with the same U two codes differed by a quarter in one of our tests. Real carriers in such a crystal may hop as small polarons, which are left out.", "Coordinates of k are in the reciprocal axes of the conventional cell.", "The remaining notes are on the crystal's structure and ground state.", "In our tests on five chlorides and bromides, the gap in r²SCAN with a U was up to 1.5 eV too narrow. We have tested no fluoride, whose gap may be several eV too narrow.", "r²SCAN+U+rVV10 can choose the wrong magnetic order, or give one to a crystal that really has none."], "caution": "Some of these results are doubtful; see the notes after them.", "structure": {"cell": {"a": 4.928, "b": 5.356, "c": 8.701, "alpha": 74.64, "beta": 90.34, "gamma": 63.88}, "sites": [["Co", "1a", 0, 0, 0], ["Ta", "2i", 0.2627, 0.5161, 0.7289], ["F", "2i", 0.0299, 0.263, 0.4502], ["F", "2i", 0.0078, 0.7377, 0.8673], ["F", "2i", 0.0664, 0.2644, 0.8028], ["F", "2i", 0.4536, 0.7413, 0.0673], ["F", "2i", 0.4541, 0.7503, 0.7096], ["F", "2i", 0.463, 0.7359, 0.3708]], "relaxed_in": "r²SCAN+U+rVV10 (U = 2.3 eV on Co)", "starting_structure": "a guess, made by putting other elements into another crystal's structure, and relaxing or resizing it with learned potentials"}, "values": {"electron_mass_mₑ": 40, "electron_masses_by_direction_mₑ": {"at 7° from a": 22, "at 19° from the normal to the ac plane": 38, "normal to the ab plane": "over 50"}, "electron_mass_within_layers_mₑ": 28, "electron_density_of_states_mass_mₑ": 11, "effective_density_of_conduction_states_at_300_K_per_cm3": 9.6e+20, "conduction_bottom_at": "zone-boundary point k = (0, 0, 0.5)", "distance_to_the_next_conduction_band_of_its_spin_eV": 0.45, "distance_to_the_conduction_bottom_of_the_other_spin_eV": 0.63, "hole_mass_mₑ": 22, "hole_masses_by_direction_mₑ": {"at 9° from [1−10]": 8.8, "at 19° from a": "over 50", "normal to the ab plane": "over 50"}, "hole_mass_within_layers_mₑ": 15, "hole_density_of_states_mass_mₑ": 11, "effective_density_of_valence_states_at_300_K_per_cm3": 8.6e+20, "valence_top_at": "zone-boundary point k = (0, 0.5, 0.5)", "distance_to_the_next_valence_band_of_its_spin_eV": 0.0, "distance_to_the_valence_top_of_the_other_spin_eV": 1.06}, "ground_state": {"method": "r²SCAN+U+rVV10", "program": "dft", "energy_above_hull_meV_per_atom": 0, "magnetic_order": "ferromagnetic", "kind_of_order_is_decided_in_this_method": false}, "notes_on_the_results": {"notes": ["Electrons, whose edge lies at the zone-boundary point k = (0, 0, 0.5): 21.8 mₑ at 7° from a, 37.9 at 19° from the normal to the ac plane and 500 normal to the ab plane, with a harmonic mean of 40.4. Within the layers the mass runs from 21.8 mₑ at 7° from a to 37.9 at 19° from the normal to the ac plane, with a harmonic mean of 27.7. Their density-of-states mass, that of one band with both spins which would hold as many carriers as all their valleys do, is 11.4 mₑ. At the edge's own wavevector, the next band of its spin lies 0.60 eV higher. Among the states within 0.1 eV of the edge, that vertical distance falls to about 0.45 eV. The other spin's edge lies about 0.63 eV higher.", "Holes, whose edge lies at the zone-boundary point k = (0, 0.5, 0.5): 8.75 mₑ at 9° from [1−10], 50 at 19° from a and 1300 normal to the ab plane, with a harmonic mean of 22.2. Within the layers the mass runs from 8.75 mₑ at 9° from [1−10] to 50 at 19° from a, with a harmonic mean of 14.9. Their density-of-states mass, that of one band with both spins which would hold as many carriers as all their valleys do, is 10.6 mₑ. At the edge's own wavevector, the next band of its spin lies 0.09 eV lower. Among the states within 0.1 eV of the edge, that vertical distance falls to zero. The other spin's edge lies about 1.06 eV lower.", "The remaining notes are on the crystal's structure and ground state.", "The magnetic order is undecided, since the lowest states are too close to rank with confidence."], "on_the_method": {"known_error": "We have no test on magnets or on bands as narrow as its electrons' and holes', whose masses depend strongly on the functional and the U, and whose real carriers often hop as small polarons."}}, "run_times": {"this_property": ["r²SCAN+U+rVV10 single point with band energies, 4 runs (15 atoms, 224 k-points, spin-polarised): from 23 s (bands at 110 k-points) to 45 s (bands at 320 k-points) on 16 vCPUs (AMD EPYC), summing to 2.4 min.", "BoltzTraP2, band interpolation and Boltzmann transport (15 atoms, 3 bands, 216 irreducible k-points): 3 s on 4 vCPUs (Intel Xeon).", "Together these used 38 vCPU-minutes."]}}